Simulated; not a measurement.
{"formula": "Ba2Ag5In4", "space_group": "Fmmm", "property": "Bader charges", "method": {"name": "r²SCAN, with Bader's analysis of the density", "program": "our DFT code", "known_error": "In our tests on over 100 crystals, our DFT code's and VASP's mean charges of an element differed by 0.01 e in the median, and by about 0.3 e at most, in perchlorates, where our DFT code's match a calculation with all the electrons."}, "notes": ["Sites are numbered by element in the order of the structure's list, and are given only where an element's atoms differ by 0.05 e or more.", "A Bader charge is not an oxidation state: in a salt it's usually smaller, and in an alloy it also counts how the atoms share the space.", "Our own script averages the atoms' charges, and gives any maximum of the density on a bond between two like atoms of a non-metal or metalloid to those atoms.", "Electrons between the atoms, as in an electride, count as an atom's unless the density has a maximum there."], "structure": {"cell": {"a": 6.076, "b": 10.816, "c": 17.676}, "sites": [["Ba", "8i", 0, 0, 0.3523], ["Ag", "4a", 0, 0, 0], ["Ag", "8e", 0.25, 0.25, 0], ["Ag", "8f", 0.25, 0.25, 0.25], ["In", "16m", 0, 0.1613, 0.1258]], "relaxed_in": "r²SCAN", "starting_structure": "a calculated one from the Alexandria database"}, "values": {"mean_charges_e": {"Ba": 1.26, "Ag": -0.47, "In": -0.04}, "charges_of_unlike_sites_e": {"Ag1": -0.38, "Ag2": -0.43, "Ag3": -0.55}, "mean_basin_volumes_Å3": {"Ba": 29.6, "Ag": 25.5, "In": 25.9}}, "ground_state": {"method": "r²SCAN", "program": "our DFT code", "energy_above_hull_meV_per_atom": 68, "magnetic_order": "none"}, "run_times": {"this_property": ["Our DFT code, r²SCAN single point with Bader charges (11 atoms, 324 k-points): 27 s on 4 vCPUs (AMD EPYC)."]}}